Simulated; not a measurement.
{"formula": "AgMnSe2", "space_group": "P-3m1", "property": "orbital make-up of the electronic states", "method": {"name": "r²SCAN, with Löwdin's projections of the states", "program": "our DFT code", "known_error": "In our tests on 61 crystals, our DFT code and VASP agreed within 0.05 eV on a centre and 1 point on a share nine times in ten, but another choice of orbitals often changes a share by 10 to 60% of itself, and typically moves a centre by 0.1 eV, or by 0.3 for an early metal's d and 0.7 for a metal's p."}, "notes": ["Our DFT code projects the states on free atoms' orbitals, made orthogonal by Löwdin's method, and our own script averages over energy, so counts and shares are approximate.", "A shell's centre is the mean energy of the middle 80% of its filled states, over all its element's atoms, and its marks are the means around their 10% and 90% points. Its count includes its share of the bonds, so a formally empty shell has one too.", "Energies are from the Fermi level, and states are counted down to −12 eV, or −17 for Se 4p. A shell may have gaps between its marks, so its centre is a mean and needn't be a level. Weight in a distant band can pull a mark far out, and the centre too.", "Densities of states are of both spins, and are converged to about 5%, except beside narrow peaks and in dips. Those at the Fermi level are averaged over about 0.1 eV, so beside a steep edge they take in its tail.", "The rest of the states lies in shells that aren't named, such as most elements' outer s, or in no orbital, as between the atoms. Most metals' empty p shells aren't projected on, so their neighbours' counts and shares take in part of that weight.", "These states are calculated without spin–orbit coupling, which would split Se 4p.", "The remaining notes are on the crystal's structure and ground state.", "Without a U, r²SCAN can turn an insulating sulfide or selenide with moments into a metal, as r²SCAN did GaV₄S₈ in our tests, though most such metals had no gap in HSE06 either.", "r²SCAN can give a metal moments that are too large, or that the real one lacks, and can choose the wrong order."], "caution": "The crystal's structure or ground state is in some doubt; see the notes after the results.", "values": {"filled_shells": {"Ag 4d": {"electrons_per_atom": 9.8, "centre_eV": -3.96, "lower_mark_eV": -5.0, "upper_mark_eV": -2.4}, "Mn 3d": {"electrons_per_atom": 5.3, "centre_eV": -3.45, "lower_mark_eV": -4.8, "upper_mark_eV": -1.7}, "Se 4p": {"electrons_per_atom": 4.8, "centre_eV": -3.27, "lower_mark_eV": -5.5, "upper_mark_eV": -0.8}}, "states_at_the_fermi_level_per_eV_per_atom": 0.34, "mean_states_per_eV_per_atom_in_ranges_from_the_fermi_level": {"−1.5 to 0 eV": 0.52, "−0.3 to 0 eV": 0.39, "0 to 0.3 eV": 0.36, "0 to 1.5 eV": 0.24}, "shares_at_the_fermi_level_percent": {"Se 4p": 68, "Mn 3d": 19, "Ag 4d": 8, "the rest": 5}, "states_at_the_fermi_level_per_eV_per_atom_of_its_element": {"Ag 4d": 0.11, "Mn 3d": 0.26, "Se 4p": 0.46}}, "structure": {"cell": {"a": 3.818, "c": 6.433}, "sites": [["Ag", "1a", 0, 0, 0], ["Mn", "1b", 0, 0, 0.5], ["Se", "2d", "1/3", "2/3", 0.2767]], "relaxed_in": "r²SCAN", "starting_structure": "a calculated one from the Alexandria database"}, "ground_state": {"method": "r²SCAN", "program": "our DFT code", "energy_above_hull_meV_per_atom": 26, "magnetic_order": "ferromagnetic", "kind_of_order_is_decided_in_this_method": false}, "notes_on_the_results": {"notes": ["Within 1.5 eV of the Fermi level the density of states, per eV and atom and averaged over about 0.1 eV, is highest (0.84) at the lower end of that range. Within 1.5 eV of the Fermi level it is lowest (0.013) at +1.00 eV.", "The remaining notes are on the crystal's structure and ground state.", "The crystal's relaxation began in space group R-3m with 4 atoms in the primitive cell, and didn't keep that symmetry.", "The magnetic order is undecided, since an order that lay near or below parallel spins in rougher runs has no final run on this structure."]}, "run_times": {"this_property": ["Our DFT code, r²SCAN single point with density of states (8 atoms, 324 k-points, 1,700-point k-mesh for the density of states, spin-polarised): 3.3 min on 16 vCPUs (Intel Xeon)."]}}